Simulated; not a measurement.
{"reaction": "[AuBr₂(H₂O)₂]⁺ + Br⁻ ⇌ [AuBr₃(H₂O)] + H₂O", "what": "Binding of Br⁻, to give Au(III) with 3 × bromide, at a net charge of 0", "ligand": {"name": "bromide", "as_a_neutral_molecule": "HBr", "SMILES_without_its_movable_protons,_and_with_its_donors_numbered": "[Br-:1]"}, "about": "An equilibrium in water at 25 °C and infinite dilution, of the sort that decides what wet etches, cleans and polishes dissolve and keep in solution. A complex here has one central atom, and is given in its lowest form found, with whatever number of bound waters that has. Ions and ligands are crossed to fill series, so many of these species would really precipitate, polymerise or react further, or form too slowly to be seen, and none of that is considered.", "series": ["Binding of Br⁻, to give M(III) with 3 × bromide, at a net charge of 0", "Binding of L, with a charge of −1, to give Au(III) with 3 × L, at a net charge of 0", "Binding of Br⁻, to give Au(III) with n × bromide, at a net charge of +3 − n"], "method": {"solvent": "There are two models of the water, both inside a continuum. The fuller one gives each solute 12 explicit outer waters, beyond any that are bound to its centre. The other has no outer waters. The continuum has no hydrogen bonds, and hydrates small or highly charged ions too weakly, so without outer waters a reaction that neutralises charge is often too favourable by many powers of ten.", "structures": "The learned potential OrbMol-v2, with a cheap continuum and corrections from DFT, searched the number of bound waters, the donors, the protons' places, the shape and the conformation. The lowest forms were then relaxed in B3LYP-D4 by PySCF, in C-PCM water with SMD's radii, with def2-SVP on H to F, def2-TZVP on heavier atoms (less the main groups' f functions), and diffuse functions on N, chalcogens and halogens. They were ranked by their free energy in ωB97M-V, the main method, less 8 kJ/mol for each bound water, which is our estimate of its gain from outer waters. The lowest was given outer waters, as were any close second and any likely form with one or two more bound waters, which may last only among outer ones. The lowest of those was then taken, by that method and the potential's vibrations, or by DFT's own where those were in doubt. It's used in every method. The model with no outer waters uses the form from which that cluster was begun, which needn't be its own lowest. Except under its clusters, a species is described below as it is with no outer waters.", "outer_waters": "The learned potential searched about 250 arrangements of the outer waters on that form, and B3LYP-D4 relaxed the whole of the likeliest cluster in which the solute keeps its protons and ligands. Its vibrations are from one-sided differences of DFT's forces, less the potential's estimate of their anharmonic error. A solute X has the chemical potential of X(H₂O)₁₂, less that of (H₂O)₁₂ at a twelfth of the liquid's concentration. One minimum so stands for the liquid's many arrangements. Bound waters may come off as it relaxes, which leaves more than 12 outer ones, and those further ones are subtracted at water's own chemical potential. The solute's conformation isn't searched again among the waters, so it may keep an inner hydrogen bond that they would really open. A free ligand, or an ion with only water's ligands, usually has the mean of two or three independent searches. Any CCSD(T) value with outer waters is ωB97M-V's, plus what CCSD(T) changes in the reaction without them, in which each proton is for this counted as H₃O⁺ less H₂O. There is none if a species has another form among the waters.", "free_energies": "All methods share the terms for nuclear motion: a rigid rotor with B3LYP-D4's unscaled harmonic vibrations, from differences of its forces, with Grimme's free-rotor entropy for modes under about 100 cm⁻¹. Small imaginary wavenumbers, which waters' nearly free turns often give, count as real. The terms include the spin's multiplicity and the symmetry number, which for a complex and its clusters is that of its donors on the nearest ideal polyhedron, halved if it's chiral and its ligand isn't. A linear complex has the whole molecule's, if that is larger. Other forms, conformers and orbital degeneracy aren't counted. Solutes are at 1 mol/L, and water is the pure liquid.", "energies": "Final energies are single points by PySCF, in the def2-TZVPD basis with density fitting, in SMD's continuum of water at 25 °C, with SMD18's radii for Br and I and at least 2 Å for each metal. Elements past Kr have def2's scalar-relativistic core potentials, and there is no other relativity, no spin–orbit coupling and no counterpoise correction. The second continuum is C-PCM, with 1.2 times the van der Waals radii (1.32 Å for H, and at least 2.4 Å for metals) and no surface tensions. The values in a vacuum are on the same structures. There most ions with two or more negative charges don't bind their last electrons, which only the basis holds in. CCSD(T) is a composite estimate of its basis limit in a vacuum, with ωB97M-V's solvation energy added: Hartree–Fock in quadruple zeta, MP2's correlation extrapolated from triple and quadruple zeta (both by PySCF), and Psi4's DLPNO-CCSD(T) less its local MP2 in triple zeta, with its normal cut-offs, but for a tight one on pairs and looser ones on triples. The bases are jun-cc-pV(n+d)Z for H, B to F and Al to Cl, cc-pwCVnZ for the d block, and aug-cc-pwCVnZ less its highest diffuse shell for the heavier p block, with core potentials from Cu on. The d block's outer cores and the heavier p block's d shells are correlated, and other cores are frozen. On 14 small reactions of ours, the local approximation was 0.014 eV (0.6% of their mean size) from canonical CCSD(T) on average, and at most 0.04 eV (3%), and bound every complex a little too weakly.", "water": "With outer waters, a water molecule's chemical potential is the step from (H₂O)₁₂ to (H₂O)₁₃, by the means of about 16 searches of each. Without them, it's that of one molecule in the continuum, at 55.34 mol/L.", "properties": "Charges, spins and Wiberg's bond orders are of ωB97M-V's orbitals in SMD, in intrinsic atomic orbitals that are built on the free atoms' Hartree–Fock orbitals. The frontier levels are that calculation's too, where the lowest empty one is often a diffuse state, and the dipole is about the centre of mass.", "tests": "Of 464 species that were searched again with twice the starts, 13 came out over 14 kJ/mol lower with outer waters, which is 2.5 powers of ten in a constant, and 13 as much higher. The largest fall was 25 kJ/mol. Of 925 searches of outer waters on ions that had several, 1 ended over 25 kJ/mol above their middle one, or the lower of two. Such a stray is left out, but wouldn't be noticed in a complex with a ligand, which nearly always has only one. In 189 reactions with no outer waters, ωB97M-V/def2-QZVPPD was 2.9 kJ/mol from the main method on average (4.2% of their free energies' mean size). In 189 reactions with no outer waters, ωB97M-V by Psi4 was 0.9 kJ/mol from the main method on average (1.3% of their free energies' mean size).", "runs": "The runs below include those on rival forms, whose warnings needn't apply to the forms that are used."}, "results": [{"model": "with 12 outer waters", "equation": "[AuBr₂(H₂O)₂]⁺ + Br⁻ ⇌ [AuBr₃(H₂O)] + H₂O", "known_error": "Against 553 binding constants that were measured, or follow from measured constants, ωB97M-V's values with 12 outer waters were 2.5 powers of ten off on average (50% of their mean size), with a mean error of +1.8. The other methods' average misses were: PBE0-D3(BJ) 3.3, r²SCAN-D4 2.9, CCSD(T) 2.5 (on 131). Between like-charged cases that differ only in the ion or the ligand, the 2741 changes were off by 67% of their measured mean size, and 92% of the 1754 of a power of ten or more had the right sign. Within one oxidation state, the 2708 changes were off by 67% of their measured mean size, and 92% of the 1736 of a power of ten or more had the right sign. The check of ωB97M-V, whose marks were 2 powers of ten, 50% and 85%, was missed. For the 270 with a ligand that we class, like this one, as binding by one donor, the mean error was +0.3, with a standard deviation of 1.9. For the 47 with this case's charges, the mean error was +0.0, with a standard deviation of 2.1. For the 9 with this ligand, the mean error was −0.7, with a standard deviation of 1.3. Too few have this ion to give an error for those.", "scatter": "Independent searches of one solute's outer waters scatter by about 6 kJ/mol, which here is a standard deviation of about 1.5 in the value.", "log₁₀ K of binding": {"ωB97M-V": 5.9, "PBE0-D3(BJ)": 5.9, "r²SCAN-D4": 4.4, "CCSD(T)": 7.5}, "agreement": "The 4 methods agree in sign, and span 3.1, or 53% of ωB97M-V's value. They share the structures and the model of the water, whose errors aren't in that spread."}, {"model": "with no outer waters", "equation": "[AuBr₂(H₂O)₂]⁺ + Br⁻ ⇌ [AuBr₃(H₂O)] + H₂O", "known_error": "Against 553 binding constants that were measured, or follow from measured constants, ωB97M-V's values with no outer waters were 9.3 powers of ten off on average (185% of their mean size), with a mean error of +9.3. The other methods' average misses were: PBE0-D3(BJ) 10.0, r²SCAN-D4 10.1, LC-ωPBE-D3(BJ) 10.4, CCSD(T) 9.1 (on 188). Between like-charged cases that differ only in the ion or the ligand, the 2741 changes were off by 121% of their measured mean size, and 93% of the 1754 of a power of ten or more had the right sign. Within one oxidation state, the 2708 changes were off by 120% of their measured mean size, and 93% of the 1736 of a power of ten or more had the right sign. The check of ωB97M-V, whose marks were 2 powers of ten, 50% and 85%, was missed. For the 270 with a ligand that we class, like this one, as binding by one donor, the mean error was +6.9, with a standard deviation of 5.1. For the 47 with this case's charges, the mean error was +7.4, with a standard deviation of 4.2. For the 9 with this ligand, the mean error was +8.0, with a standard deviation of 1.6. Too few have this ion to give an error for those.", "log₁₀ K of binding": {"ωB97M-V": 19.3, "PBE0-D3(BJ)": 20.9, "r²SCAN-D4": 20.3, "LC-ωPBE-D3(BJ)": 19.6, "CCSD(T)": 20.8}, "agreement": "The 5 methods agree in sign, and span 1.6, or 8% of ωB97M-V's value. They share the structures and the model of the water, whose errors aren't in that spread.", "in_another_continuum": {"ωB97M-V in C-PCM": 19.5}}], "free_energy's_parts_kJ_per_mol": {"ωB97M-V energy in a vacuum": -601.0, "ωB97M-V SMD solvation": 499.5, "B3LYP-D4 nuclear motion, with spin and symmetry": -8.7, "total with no outer waters": -110.1, "ωB97M-V change to the model with outer waters": 76.2, "total with 12 outer waters": -33.9}, "species": [{"species": "[AuBr₂(H₂O)₂]⁺", "spin": "singlet", "spins_tried": ["singlet"], "coordination_number": 4, "shape": "square planar", "opposite_each_other": ["Br and H₂O", "Br and H₂O"], "bonds_to_the_centre": [{"donor": "Br", "B3LYP-D4_lengths_Å": [2.409, 2.411], "ωB97M-V_bond_orders": [0.65, 0.65]}, {"donor": "H₂O", "B3LYP-D4_lengths_Å": [2.118, 2.12], "ωB97M-V_bond_orders": [0.23, 0.23]}], "ωB97M-V_charges_e": {"Au": 1.17, "Br, on average": -0.3, "H₂O, on average": 0.21}, "most_positive_proton": {"on": "O", "ωB97M-V_charge_e": 0.464, "B3LYP-D4_bond_length_Å": 0.978}, "ωB97M-V_levels_eV": {"highest filled": -10.601, "lowest empty": -2.983}, "ωB97M-V_dipole_D": 14.52, "ωB97M-V_SMD_solvation_energy_kJ_per_mol": -347.5, "CCSD_T1_diagnostic": 0.0108, "B3LYP-D4_zero_point_energy_kJ_per_mol": 139.5, "symmetry_number": 2, "searched": {"relaxations by the learned potential": 264, "constitutions ranked by DFT": 5, "forms that DFT began to relax": 5}, "its_clusters_with_outer_waters": [{"hydrogen_bonds_given_to_the_outer_waters": 4, "hydrogen_bonds_taken_from_them": 1, "ωB97M-V_charge_on_them_e": 0.48, "B3LYP-D4_bonds_to_the_centre_Å": {"Br": [2.426, 2.428], "H₂O": [2.066, 2.07]}, "ωB97M-V_chemical_potential_less_that_with_no_outer_waters_kJ_per_mol": -43.1}]}, {"species": "Br⁻", "spin": "singlet", "ωB97M-V_most_negative_donor's_charge_e": -1.0, "ωB97M-V_levels_eV": {"highest filled": -8.432, "lowest empty": 1.622}, "ωB97M-V_dipole_D": 0.0, "ωB97M-V_SMD_solvation_energy_kJ_per_mol": -253.0, "CCSD_T1_diagnostic": 0.0053, "B3LYP-D4_zero_point_energy_kJ_per_mol": 0.0, "symmetry_number": 1, "its_clusters_with_outer_waters": [{"hydrogen_bonds_given_to_the_outer_waters": 0, "hydrogen_bonds_taken_from_them": 4, "ωB97M-V_charge_on_them_e": -0.25, "ωB97M-V_chemical_potential_less_that_with_no_outer_waters_kJ_per_mol": -22.8}, {"hydrogen_bonds_given_to_the_outer_waters": 0, "hydrogen_bonds_taken_from_them": 5, "ωB97M-V_charge_on_them_e": -0.27, "ωB97M-V_chemical_potential_less_that_with_no_outer_waters_kJ_per_mol": -19.4}, {"hydrogen_bonds_given_to_the_outer_waters": 0, "hydrogen_bonds_taken_from_them": 4, "ωB97M-V_charge_on_them_e": -0.24, "ωB97M-V_chemical_potential_less_that_with_no_outer_waters_kJ_per_mol": -23.0}]}, {"species": "[AuBr₃(H₂O)]", "spin": "singlet", "spins_tried": ["singlet"], "coordination_number": 4, "shape": "square planar", "opposite_each_other": ["Br and Br", "Br and H₂O"], "bonds_to_the_centre": [{"donor": "Br", "B3LYP-D4_lengths_Å": [2.415, 2.477, 2.477], "ωB97M-V_bond_orders": [0.64, 0.45, 0.45]}, {"donor": "H₂O", "B3LYP-D4_lengths_Å": [2.132], "ωB97M-V_bond_orders": [0.22]}], "ωB97M-V_charges_e": {"Au": 1.05, "Br, on average": -0.41, "H₂O": 0.19}, "most_positive_proton": {"on": "O", "ωB97M-V_charge_e": 0.454, "B3LYP-D4_bond_length_Å": 0.977}, "ωB97M-V_levels_eV": {"highest filled": -9.9, "lowest empty": -2.72}, "ωB97M-V_dipole_D": 7.59, "ωB97M-V_SMD_solvation_energy_kJ_per_mol": -70.2, "CCSD_T1_diagnostic": 0.0104, "B3LYP-D4_zero_point_energy_kJ_per_mol": 72.2, "symmetry_number": 2, "searched": {"relaxations by the learned potential": 352, "constitutions ranked by DFT": 6, "forms that DFT began to relax": 4}, "B3LYP-D4_harmonic_wavenumbers_cm⁻¹": "59 93 94 118 128 157 190 241 243 389 609 760 1576 3666 3739", "B3LYP-D4_atoms_Å": "Au 0.000 0.000 0.000; Br -1.676 -0.296 1.714; Br 1.316 1.499 1.467; Br -1.243 -1.476 -1.553; O 1.519 0.200 -1.482; H 1.188 0.047 -2.388; H 1.929 1.087 -1.493", "its_clusters_with_outer_waters": [{"hydrogen_bonds_given_to_the_outer_waters": 2, "hydrogen_bonds_taken_from_them": 3, "ωB97M-V_charge_on_them_e": 0.16, "B3LYP-D4_bonds_to_the_centre_Å": {"Br": [2.431, 2.483, 2.485], "H₂O": [2.076]}, "ωB97M-V_chemical_potential_less_that_with_no_outer_waters_kJ_per_mol": 2.3}], "the_first_cluster's_B3LYP-D4_atoms_Å": "Au 0.000 0.000 0.000; Br -0.668 1.185 2.014; Br 2.363 0.019 0.760; Br -2.365 -0.072 -0.759; O 0.556 -1.061 -1.696; H -0.033 -0.929 -2.530; H 1.530 -0.957 -2.007; O -0.785 -0.879 -3.860; H -1.720 -0.657 -3.724; H -0.779 -1.816 -4.195; O -1.825 -7.261 -2.791; H -2.172 -6.344 -2.927; H -2.412 -7.848 -3.318; O -2.368 -3.661 -0.552; H -1.386 -3.745 -0.514; H -2.520 -2.701 -0.564; O 3.622 -3.575 -2.331; H 2.873 -4.068 -2.756; H 4.439 -3.939 -2.706; O -0.685 -3.465 -4.622; H 0.099 -3.910 -4.196; H -0.626 -3.666 -5.568; O -2.727 -4.682 -3.120; H -2.629 -4.280 -2.225; H -2.051 -4.237 -3.677; O 2.944 -0.963 -2.618; H 3.556 -0.422 -2.095; H 3.277 -1.895 -2.535; O 0.779 -7.330 -3.506; H 0.833 -7.605 -4.434; H -0.193 -7.343 -3.287; O 2.861 -3.564 0.357; H 2.849 -2.624 0.602; H 3.253 -3.578 -0.547; O 0.361 -3.719 -0.838; H 0.389 -2.793 -1.162; H 1.160 -3.778 -0.263; O -3.428 -9.030 -4.260; H -4.359 -9.000 -3.987; H -3.450 -8.822 -5.208; O 1.297 -4.661 -3.222; H 1.167 -5.637 -3.333; H 0.906 -4.439 -2.340"}], "run_times": ["a search by a learned potential (OrbMol-v2, with a cheap continuum), with single points by B3LYP-D4 in C-PCM water in PySCF, 3 runs (3 to 10 atoms): 18 to 62 s each on 8 vCPUs (AMD EPYC, Intel Xeon).", "relaxation of the likeliest forms by B3LYP-D4 in C-PCM water, in PySCF, 2 runs (7 to 9 atoms): 150 to 337 s each on 8 vCPUs (AMD EPYC).", "a search by a learned potential (OrbMol-v2, with a cheap continuum), with single points and forces by B3LYP-D4 in C-PCM water in PySCF, 2 runs (7 to 9 atoms): 77 to 82 s each on 8 vCPUs (AMD EPYC).", "relaxation of the likeliest forms by B3LYP-D4 in C-PCM water, in PySCF (3 atoms): 17 s on 4 vCPUs (AMD EPYC).", "vibrations by B3LYP-D4 in C-PCM water, in PySCF, 3 runs (3 to 9 atoms): 5 to 418 s each on 4 vCPUs (AMD EPYC, Intel Xeon).", "def2-TZVPD single points in PySCF, in four functionals in SMD water, and in ωB97M-V also in C-PCM and a vacuum, 5 runs (1 to 9 atoms): 11 to 387 s each on 4 vCPUs (AMD EPYC).", "a search of outer waters by a learned potential (OrbMol-v2, with a cheap continuum), 5 runs (37 to 45 atoms): 426 to 877 s each on 32 vCPUs (AMD EPYC, Intel Xeon).", "relaxation with outer waters by B3LYP-D4 in C-PCM water, in PySCF, 5 runs (37 to 45 atoms): 309 to 1,554 s each on 16 vCPUs (AMD EPYC).", "vibrations with outer waters by B3LYP-D4 in C-PCM water, in PySCF, 7 runs (37 to 45 atoms): 790 to 1,865 s each on 32 vCPUs (AMD EPYC, Intel Xeon).", "def2-TZVPD single points in PySCF, in three functionals in SMD water, 2 runs (43 to 45 atoms): 1,117 to 1,203 s each on 16 vCPUs (AMD EPYC).", "single point by B3LYP-D4 in C-PCM water, in PySCF (1 atoms): 13 s on 4 vCPUs (AMD EPYC).", "def2-TZVPD single points in PySCF, in three functionals in SMD water, 3 runs (37 atoms): 606 to 923 s each on 8 vCPUs (AMD EPYC)."]}